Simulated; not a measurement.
{"formula": "Y2CoNi3Si4", "space_group": "P-4m2", "property": "magnetocrystalline anisotropy and orbital moments", "method": {"name": "r²SCAN with spin–orbit coupling, in the projected form, by second variation, summed by tetrahedra", "program": "dft", "known_error": "On 20 ferromagnetic metals in our tests, given their measured structures and orders, it had the measured easy direction for 16 and the anisotropy constant within a factor of two for 10, but another order can reverse its sign. r²SCAN has no unique form for spins that can tilt. On 60 random magnets with small cells, in the DFT code but with smearing, older PAW data and coarser k-meshes, the spin–orbit part in its multicollinear form, which we trust less, differed from the projected form's by a median of 21%, and had the other sign for 6. In the projected form, second variation came within 10% of self-consistent runs for 56 of the 58 of those that had both."}, "notes": ["In the calculated order, spins are opposed in all of the Co–Co pairs at 3.92 Å and in none at 5.55 Å. The real crystal's pattern can be another.", "The anisotropy is for 0 K, and includes the dipolar energy. We haven't tested the orbital moments against measurements.", "The remaining notes are on the crystal's structure and ground state.", "r²SCAN puts the magnetic metals Cr, Fe and Co too low in energy beside many of their compounds, so one that has been made can seem unstable, most of all where that element is among its competing phases.", "r²SCAN can give a metal moments that are too large, or that the real one lacks, and can choose the wrong order."], "caution": "The crystal's structure or ground state is in some doubt; see the notes after the results.", "values": {"anisotropy_constant_MJ_per_m3": -0.048, "anisotropy_energy_meV_per_magnetic_atom": -0.043, "easy_plane_at_right_angles_to": "c", "direction_is_clear_of_the_k_point_error": true, "orbital_moments_μB": {"spins along c": {"Co": 0.047}, "spins along a": {"Co": 0.044}}}, "structure": {"cell": {"a": 3.922, "c": 9.518}, "sites": [["Y", "2g", 0, 0.5, 0.251], ["Co", "1a", 0, 0, 0], ["Ni", "1b", 0.5, 0.5, 0], ["Ni", "2g", 0, 0.5, 0.6263], ["Si", "1c", 0.5, 0.5, 0.5], ["Si", "1d", 0, 0, 0.5], ["Si", "2g", 0, 0.5, 0.8716]], "relaxed_in": "r²SCAN", "starting_structure": "a calculated one from the Alexandria database"}, "ground_state": {"method": "r²SCAN", "program": "dft", "energy_above_hull_meV_per_atom": 7, "magnetic_order": "antiferromagnetic", "kind_of_order_is_decided_in_this_method": false}, "notes_on_the_results": {"notes": ["Spin–orbit coupling is added to the collinear state by second variation. In r²SCAN the spin moments within atomic spheres are Co ±1.10 μB.", "The spins lie in the plane at right angles to c. Along c they cost 0.043 meV per magnetic atom more, so K = −0.048 MJ/m³, to within about 0.002 from the k-points and how they are summed.", "In meV per magnetic atom, the energy along a less that along c is made of −0.045 from spin–orbit coupling in second variation with smearing, +0.001 from removing the smearing and +0.001 from the dipolar fields between the atoms (without a sample's shape). Half the change in each element's spin–orbit energy is Y −0.011, Co −0.031, Ni −0.004, Si +0.002. That splits what two elements cause together equally between them, and would add up to the first part if second order were exact.", "Orbital moments are means over a site's atoms, projected on orthogonalised (Löwdin) atomic orbitals, in second variation, and positive where parallel to the atom's spin.", "The dipolar part is summed over the spin density of the run without spin–orbit coupling. It leaves out each atom's field on itself, taking an atom to be all the points that lie nearest to it. With touching spheres as the atoms, it would be −0.001 meV per magnetic atom, in place of +0.001.", "In its projected form, r²SCAN sees the spin density only along the direction that is being tested, so a tilt of the spins away from that direction has no exchange field.", "The finest k-mesh has 1,024 points. The directions' energies are summed on it by tetrahedra, which have no smearing but converge more slowly with the k-mesh. The density, the spin and orbital moments and the elements' shares have a Gaussian smearing of 0.1 eV. The PAW data and the cutoff, of 561 eV, are the defaults of the DFT code.", "The remaining notes are on the crystal's structure and ground state.", "The magnetic order is undecided, since the lowest states are too close to rank with confidence."]}, "run_times": {"this_property": ["r²SCAN single point (20 atoms, 128 k-points, spin-polarised): 1.7 min on 8 vCPUs (Intel Xeon).", "NumPy and SciPy, dipolar sum over the spin density: 20 s on 8 vCPUs (Intel Xeon).", "r²SCAN single point with force-theorem magnetic anisotropy, continued from the converged state, 2 runs (20 atoms, 128 k-points, spin-polarised): 3.3 min and 14 min (1,024-point k-mesh for the non-self-consistent bands) on 8 vCPUs (Intel Xeon).", "Together these used 2.5 vCPU-hours."]}}